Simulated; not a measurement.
{"formula": "NiIrSn4", "space_group": "P4/mmm", "property": "electric field gradients and quadrupole couplings", "method": {"name": "r²SCAN", "program": "our DFT code", "known_error": "These runs use's own PAW data, which differ from the ground state's."}, "notes": ["The gradients are for atoms at rest. Vzz is the tensor's principal value of largest size. A coupling is the size of eQVzz/h, for the isotope's tabulated quadrupole moment Q (Stone, IAEA, INDC(NDS)-0833, 2021).", "Spin–orbit coupling is left out, which can move the gradients at and beside Ir and Sn. In our tests it moved some heavy elements' by next to nothing, and Bi's in Bi₂Se₃ by over half.", "The remaining notes are on the crystal's structure and ground state.", "r²SCAN puts grey tin, the reference for Sn, about 0.1 eV per atom too far below white tin, the metal (against the real difference in Mehl et al., arXiv:2010.07168). So a metal's formation energy can be about 0.1 eV too high for each Sn atom, as our fit to measured intermetallics also finds, with a wide scatter. That changes its energy above the hull only where elemental Sn is a competing phase."], "caution": "Some of these results are doubtful; see the notes after them.", "structure": {"cell": {"a": 4.459, "c": 6.257}, "sites": [["Ni", "1a", 0, 0, 0], ["Ir", "1d", 0.5, 0.5, 0.5], ["Sn", "4i", 0, 0.5, 0.2441]], "relaxed_in": "r²SCAN", "starting_structure": "a calculated one from the Alexandria database"}, "values": {"sites": {"Ni": {"Vzz_1e21_V_per_m2": -0.84, "asymmetry": 0.0, "isotope": "61Ni", "quadrupole_coupling_size_MHz": 3.28, "highest_NQR_line_MHz": 1.64}, "Ir": {"Vzz_1e21_V_per_m2": 4.72, "asymmetry": 0.0, "Vzz_axis": "along c", "isotope": "191Ir", "quadrupole_coupling_size_MHz": 93.2, "highest_NQR_line_MHz": 46.6}, "Sn": {"Vzz_1e21_V_per_m2": 3.84, "asymmetry": 0.94}}}, "ground_state": {"method": "r²SCAN", "program": "our DFT code", "energy_above_hull_meV_per_atom": 1, "magnetic_order": "none"}, "notes_on_the_results": {"notes": ["By Löwdin's projections in our DFT code, Ir's d orbitals hold 8.26 electrons, and dxy + dx²−y² − (dxz + dyz)/2 − dz² is +0.04, with z along the axis of Vzz. These counts move charge from anions to cations, so they compare only between sites with like neighbours, and to about 0.03 electron. A positive imbalance makes Vzz more positive, but uneven p orbitals, which aren't counted, often outweigh it.", "The gradient at Ir is less sure than the known error says.", "The gradient at Ni is less sure than the known error says. In our repeats of gradients over 0.3 × 10²¹ V/m² that passed our other checks, our DFT code's and VASP's sizes differed by over a quarter at 17 of 48 sites of Ni, against 4% of the sites of most other elements.", "At Ni and Sn, a coarser mesh of k-points may change the gradient by up to a quarter, or by 0.04 × 10²¹ V/m² where it is small.", "Where the asymmetry is near 1, Vzz's sign and axis say little."]}, "run_times": {"this_property": ["Our DFT code, r²SCAN single point with electric field gradients (6 atoms, 3,042 k-points): 37 s on 4 vCPUs (Intel Xeon).", "Our DFT code, r²SCAN single point with electric field gradients on a coarser k-mesh as a check (6 atoms, 1,372 k-points): 20 s on 4 vCPUs (Intel Xeon).", "Our DFT code, r²SCAN single point (6 atoms, 720 k-points): 17 s on 4 vCPUs (AMD EPYC).", "Together these used 4.9 vCPU-minutes."]}}